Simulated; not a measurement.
{"title": "A matched pair for the selective deposition of Mo: MoO₂Cl₂, with SiMe₃(NMe₂) as the inhibitor, on Mo(110) and on chlorinated HfO₂", "precursor": "MoO₂Cl₂ [dichlorodioxomolybdenum]", "inhibitor": "SiMe₃(NMe₂) [(dimethylamino)trimethylsilane]", "co-reactant": "H₂ [hydrogen]", "series": ["Selective deposition: MoO₂Cl₂ [dichlorodioxomolybdenum], after SiMe₃(NMe₂) [(dimethylamino)trimethylsilane], on two surfaces. The first is bare Mo(110), and the second is each member in turn"], "method": "Plane-wave PAW DFT, on periodic slabs. Learned potentials quenched any glass and proposed the poses and paths, and r²SCAN+rVV10 refined the lowest, so it gives the structures, bond lengths and charges. The other functionals' energies are single points on those structures, with hybrids only where the slab has a gap. A lower pose or path may exist, and only a few sorts of first reaction were searched. On a layer those were up to three sorts at what is left of the surface, and one attack on the inhibitor.", "known_errors": "Such calculations failed our test of whether they predict a measured selectivity. A kinetic rule, which we fixed beforehand, turned their energies into a call of growth on one surface, on the other, or with no selectivity. It was right for 22 of 50 published cases (44%), where always saying “no selectivity” is right for 25. Of the 25 selective cases it got 6 and had 3 backwards, and it called 9 of the other 25 selective. Where all the functionals agreed it was right for 19 of 38. On 24 further cases it got 11, as does that same guess. This tests the slabs, the energies and that rule together, and says nothing of any one energy's accuracy. The simpler comparisons of rates that are given here weren't tested themselves, and neither they nor the methods' agreement should be read as a forecast of whether or where a film grows. Each surface is one small, ideal patch, which is taken to stay as it is. A rate is that of the most reactive site that was found, however scarce, so a face with few such sites can seem as reactive as one with many. Steps, grain boundaries, dirt, later reactions, the precursor's decomposition in the gas and the growth of nuclei are left out, so a ratio of first steps' rates isn't a film's selectivity. This method's transition states missed our check against measurements: r²SCAN+rVV10 put 18 of 19, mostly of small molecules on silicon and metals, lower against the gas than experiments do, and was off by 0.38 eV on average (76% of their mean size, or 3.7 decades in a rate at 250 °C), and rev-vdW-DF2 by 0.30 eV (59%). A second check judged r²SCAN+rVV10's mean errors by pass marks that we fixed beforehand. Its measurements are mostly of small molecules, and its desorptions mostly of weakly bound ones, near 200 K. The 55 free-energy barriers to desorption from metals were 22% off, mostly too high, which passes, but is no better than guessing one value for all (rev-vdW-DF2 was 30% off, mostly too low, and misses). Without Au and Ag r²SCAN+rVV10's error is 32%, which would miss. The 31 on bare oxides and graphite were 18% off, which passes (rev-vdW-DF2 was 29% off, and misses). The 20 prefactors of desorption were 1.5 decades off, mostly too high, which only just passes, but is no better than guessing one value for all. The 16 free-energy barriers to a first reaction on metals were 26% off, mostly too low, which misses (rev-vdW-DF2 was 26% off, mostly too low, and misses). The 14 free-energy barriers to a layer's decomposition on metals were 51% off, mostly too high, which misses, and is no better than guessing one value for all (rev-vdW-DF2 was 50% off, and misses). The worst was four times too high, in a perfect layer that left its fragments no free site, and 3 more layers gave no value. The 10 chances that a precursor reacts at a collision were 4.2 decades off, too high in 8, which misses, and is no better than guessing one value for all (rev-vdW-DF2 was 4.0 decades off, too high in 8, and misses). About half of those references are our estimates from the dose that saturates a face, whereas the calculation is for its best site. The 12 chances that H₂ or CH₄ reacts at a collision with a metal were 1.6 decades off, too high in 12, which passes (rev-vdW-DF2 was 1.0 decades off, too high in 10, and passes). The 43 full layers' densities were 27% off, which misses. On metals the outcome was right for 42 of 43 molecules that react on heating, and 18 of 27 that leave whole, which misses. Another 5 of its slowest cases hadn't ended. No rate was checked for a precursor of Mo, Ru or Hf, on a native oxide, or for any precursor on a layer.", "definitions": "Energies are electronic ones, in eV, with no zero-point term. A binding energy, a top and a reaction energy count from the surface and the molecule apart, and are negative where they lie lower. A reaction's top is its highest saddle, or what stands in for one, and its products may lie higher still. Its barrier is that top above the whole molecule's bound state, as it's given. No barrier was searched between that state and the gas or a path's start, so the desorption barrier is taken as the binding's size. A reaction's values are those of the site where its path was followed, and its product may lie lower at another. A table of the fastest reaction's rates takes each method's own fastest at each temperature. But on a layer each reaction's way in from the gas was followed too, and gives the top where it's the harder step. A layer's loss counts from the intact layer, with any co-reactant apart. It's that of one of the better-held molecules, so a weaker one may go sooner, and the last ones later. A method that has no value for it is given r²SCAN+rVV10's in the fates. Those and the uptakes are a freshly dosed layer's, before any co-reactant. A star marks what is bound to the surface, and ·H a molecule or ligand that has taken up a hydrogen.", "rates": {"about": "Rates are by transition-state theory, from each named method's energies on r²SCAN+rVV10's structures, with a value for each temperature. The spread is the range of the methods' logarithms. rev-vdW-DF2 and optB88-vdW are close kin, so their agreement shows little. Gases are ideal, with their translation, rigid rotation, symmetry number and spin. Calculated vibrations are r²SCAN+rVV10's harmonic ones, of the whole molecule and of the surface's light atoms that it engages. A small imaginary one counts as real, and any under 50 cm⁻¹ is raised to that. Vibrations from the clean face are r²SCAN+rVV10's harmonic ones for the same sort of state without the inhibitor, so they leave out any entropy that crowding takes. Estimated vibrations come from a rule of ours, which turns a gas's rigid motions into soft vibrations and is fitted to calculated ones, so their prefactors are only typical ones. On 919 calculated states, most of them outside that fit, it misses the free energy's thermal part by 12% on average (about 13-fold in a rate at 280 °C), and by far more with bulky ligands, so it's shifted to match a like calculated state where there is one. Every site is taken to cover 0.2 nm², to match the calculated one, to ignore its neighbours and to trap each molecule that strikes it while it's empty. Desorption follows from that by detailed balance. “At once” marks a constant over kT/h, about 10¹³ s⁻¹, where this theory fails and no spread is given. A reaction's rate is how fast an unreacted site is converted for good, if that were its only reaction. A product can fall back until its by-product leaves, or until a further step uses it up, which is assumed to take a second. Only the time that a site spends unreacted is counted, so a rate can exceed that step's. A reaction with no barrier, whose product lies below the bound molecule, is taken straight from the gas, with no wait as that molecule, so its rate is an upper limit. A layer's group that leaves as a molecule counts as lost only once it's in the gas. An H atom that splits off an arriving molecule on a metal is assumed not to return. The rate includes the wait for a molecule, so it can't exceed the collisions, and methods that all reach that limit may still differ on the barrier. Tunnelling, other conformers and a weakly bound molecule's free gliding are left out, so the spread isn't the whole error. These are single steps on an ideal face, and not rates of growth.", "celsius": [250, 400, 550], "pressures_Pa": {"precursor": 10, "inhibitor": 100, "co-reactant": 100}}, "surfaces": {"Mo(110)": {"is": "bare Mo(110)", "work_function_eV": {"r²SCAN+rVV10": 4.74}}, "chlorinated HfO₂": {"is": "chlorinated monoclinic HfO₂(-111), with 2.3 terminal Cl and 6.9 bridging Cl per nm²", "note": "Its Cl are crowded, as close as about 3 Å, so taking one off also releases strain.", "slab's_band_edges_from_the_vacuum_eV": {"r²SCAN+rVV10": {"highest_filled": -7.85, "lowest_empty": -4.2}, "HSE06-D3(BJ)": {"highest_filled": -8.45, "lowest_empty": -3.81}}}}, "precursor_on_the_clean_surfaces": {"Mo(110)": {"cell": "1.12 nm², 64 atoms before the gas, 3×3 k-points and 540 eV", "doubts": ["Some of these results are doubtful; see the notes after them."], "whole_molecule": {"held_by": "4 bonds between its Mo and the face's Mo, 4 bonds between its O and the face's Mo and 5 bonds between its Cl and the face's Mo", "shortest_distances_Å": {"its Mo to the face's Mo": 2.39, "its O to the face's Mo": 1.91, "its Cl to the face's Mo": 2.51}, "its_most_stretched_bond": "Mo–Cl, by 27%", "bader_charge_of_the_bound_molecule_e": -2.42, "binding_energy_eV": {"r²SCAN+rVV10": -5.06, "rev-vdW-DF2": -4.54, "optB88-vdW": -4.52, "spread": "0.54 eV (11%)"}, "vibrations": "calculated", "desorption": {"log10_prefactor_per_second_at_400_C": 17.6, "log10_rate_constant_per_second": {"r²SCAN+rVV10": [-30.1, -19.5, -12.7], "rev-vdW-DF2": [-25.1, -15.5, -9.5], "optB88-vdW": [-24.9, -15.4, -9.4], "spread": [5.2, 4.1, 3.3]}}}, "fastest_reaction_by_r²SCAN+rVV10_at_400_C": {"equation": "MoO₂Cl₂ → MoO₂Cl* + Cl*", "doubts": ["Some of these results are doubtful; see the notes after them."], "sort": "scission of its Mo–Cl bond", "bader_charge_of_the_gas's_atoms_at_its_end_e": -2.71, "vibrations": "calculated", "notes_on_the_results": {"doubts": ["No barrier was found on the path to its product, so its rate is an upper limit.", "Its reaction energy is that of a lower form of the product, to which no way was calculated."]}}, "log10_rate_of_the_fastest_reaction_per_site_per_second": {"r²SCAN+rVV10": [4.2, 4.2, 4.1], "rev-vdW-DF2": [4.2, 4.2, 4.1], "optB88-vdW": [4.2, 4.2, 4.1], "spread": [0.0, 0.0, 0.0]}, "other_reactions": [{"equation": "MoO₂Cl₂ → MoOCl* + O* + Cl*, in which further bonds part too", "doubts": ["Some of these results are doubtful; see the notes after them."], "r²SCAN+rVV10": {"top_eV": -5.16}, "notes_on_the_results": {"doubts": ["Another proposed path, which might be lower, came to nothing in DFT.", "One of its bonds parts where no saddle was located, so its saddle is that of another stage.", "Bonds other than its own changed too, and the energies include that."]}}], "notes_on_the_results": {"doubts": ["The bound molecule has a bond far longer than in the gas (Mo–Cl, by 27%), so it's only loosely called whole.", "The single point of the bound molecule has a force of 0.18 eV/Å, where the run that made its structure had 0.02. That run had no spin, and the single point has moments."]}}, "chlorinated HfO₂": {"cell": "1.31 nm², 120 atoms before the gas, 1×1 k-points and 540 eV", "whole_molecule": {"held_by": "no bond or hydrogen bond, going by distances", "shortest_distances_Å": {"its Mo to the face's Cl": 3.36}, "bader_charge_of_the_bound_molecule_e": -0.01, "binding_energy_eV": {"r²SCAN+rVV10": -0.47, "rev-vdW-DF2": -0.38, "optB88-vdW": -0.53, "HSE06-D3(BJ)": -0.66, "ωB97M-V": -0.52, "spread": "0.28 eV (60%)"}, "vibrations": "calculated", "desorption": {"log10_rate_constant_per_second": {"r²SCAN+rVV10": ["at once", "at once", "at once"], "rev-vdW-DF2": ["at once", "at once", "at once"], "optB88-vdW": [12.5, "at once", "at once"], "HSE06-D3(BJ)": [11.3, 12.4, 13.1], "ωB97M-V": [12.6, "at once", "at once"]}}}, "fastest_reaction_by_r²SCAN+rVV10_at_400_C": {"equation": "Cl* + MoO₂Cl₂ → MoO₂Cl₃*, bound by one of its O in the place of that Cl", "doubts": ["Some of these results are doubtful; see the notes after them."], "sort": "insertion of its Mo=O into the face's bond to Cl", "lengths_at_its_top_Å": {"Cl–Hf, parting": 2.62, "Mo–Cl, forming": 2.75, "O–Hf, forming": 2.85}, "bader_charge_of_the_gas's_atoms_at_its_end_e": -0.26, "barrier_eV": {"r²SCAN+rVV10": 0.61, "rev-vdW-DF2": 0.66, "optB88-vdW": 0.66, "HSE06-D3(BJ)": 0.61, "ωB97M-V": 0.65, "spread": "0.05 eV (8%)"}, "top_eV": {"r²SCAN+rVV10": 0.13, "rev-vdW-DF2": 0.28, "optB88-vdW": 0.14, "HSE06-D3(BJ)": -0.05, "ωB97M-V": 0.13, "spread": "0.33 eV (254%)"}, "reaction_energy_eV": {"r²SCAN+rVV10": -0.45, "rev-vdW-DF2": -0.34, "optB88-vdW": -0.51, "HSE06-D3(BJ)": -0.6, "ωB97M-V": -0.32, "spread": "0.28 eV (62%)"}, "vibrations": "calculated", "log10_prefactor_per_second_at_400_C": 11.4, "notes_on_the_results": {"doubts": ["By r²SCAN+rVV10 at 400 °C its product mostly falls back, so its rate rests on the assumed further step, and would be higher if that is quicker."]}}, "log10_rate_of_the_fastest_reaction_per_site_per_second": {"r²SCAN+rVV10": [-9.9, -10.6, -11.1], "rev-vdW-DF2": [-11.0, -11.5, -11.8], "optB88-vdW": [-9.3, -10.2, -10.7], "HSE06-D3(BJ)": [-8.4, -9.5, -10.1], "ωB97M-V": [-11.1, -11.6, -11.8], "spread": [2.7, 2.1, 1.7]}}}, "inhibitor_on_the_clean_surfaces": {"Mo(110)": {"cell": "1.12 nm², 64 atoms before the gas, 3×3 k-points and 510 eV", "whole_molecule": {"held_by": "1 bond between its N and the face's Mo", "shortest_distances_Å": {"its N to the face's Mo": 2.45}, "its_most_stretched_bond": "Si–N, by 5%", "bader_charge_of_the_bound_molecule_e": -0.12, "binding_energy_eV": {"r²SCAN+rVV10": -1.33, "rev-vdW-DF2": -1.1, "optB88-vdW": -1.15, "spread": "0.23 eV (17%)"}, "vibrations": "calculated", "desorption": {"log10_prefactor_per_second_at_400_C": 18.3, "log10_rate_constant_per_second": {"r²SCAN+rVV10": [6.1, 8.9, 10.6], "rev-vdW-DF2": [8.4, 10.6, 12.0], "optB88-vdW": [7.9, 10.3, 11.7], "spread": [2.3, 1.7, 1.4]}}}, "fastest_reaction_by_r²SCAN+rVV10_at_400_C": {"equation": "SiMe₃(NMe₂) → C₅H₁₄NSi* + H*, by C–H scission", "doubts": ["Some of these results are doubtful; see the notes after them."], "sort": "scission of one of its C–H bonds", "lengths_at_its_top_Å": {"C–H, parting": 1.43}, "bader_charge_of_the_gas's_atoms_at_its_end_e": -1.11, "barrier_eV": {"r²SCAN+rVV10": 0.41, "rev-vdW-DF2": 0.4, "optB88-vdW": 0.48, "spread": "0.08 eV (20%)"}, "top_eV": {"r²SCAN+rVV10": -0.92, "rev-vdW-DF2": -0.7, "optB88-vdW": -0.67, "spread": "0.25 eV (27%)"}, "vibrations": "calculated", "log10_prefactor_per_second_at_400_C": 12.0, "notes_on_the_results": {"doubts": ["By r²SCAN+rVV10 at 400 °C its H could return within a second, so its rate holds only if that H is carried off.", "Its reaction energy is that of a lower form of the product, to which no way was calculated."]}}, "log10_rate_of_the_fastest_reaction_per_site_per_second": {"r²SCAN+rVV10": [5.3, 5.2, 4.7], "rev-vdW-DF2": [5.3, 4.4, 3.5], "optB88-vdW": [5.2, 4.2, 3.3], "spread": [0.1, 1.0, 1.4]}, "other_reactions": [{"equation": "SiMe₃(NMe₂) → SiC₄H₁₂N* + CH₃*", "doubts": ["Some of these results are doubtful; see the notes after them."], "r²SCAN+rVV10": {"top_eV": -0.85}, "notes_on_the_results": {"doubts": ["At 400 °C its product mostly falls back.", "Its reaction energy is that of a lower form of the product, to which no way was calculated."]}}, {"equation": "SiMe₃(NMe₂) → SiMe₃* + NMe₂*", "doubts": ["Some of these results are doubtful; see the notes after them."], "notes_on_the_results": {"doubts": ["No path was found.", "On its path the molecule comes near its periodic image, so the values include that contact."]}}]}, "chlorinated HfO₂": {"cell": "1.31 nm², 120 atoms before the gas, 1×1 k-points and 540 eV", "whole_molecule": {"held_by": "no bond or hydrogen bond, going by distances", "shortest_distances_Å": {"its H to the face's Cl": 2.81}, "bader_charge_of_the_bound_molecule_e": 0.01, "binding_energy_eV": {"r²SCAN+rVV10": -0.51, "rev-vdW-DF2": -0.46, "optB88-vdW": -0.66, "HSE06-D3(BJ)": -0.63, "spread": "0.20 eV (39%)"}, "vibrations": "calculated", "desorption": {"log10_rate_constant_per_second": {"r²SCAN+rVV10": ["at once", "at once", "at once"], "rev-vdW-DF2": ["at once", "at once", "at once"], "optB88-vdW": [12.0, "at once", "at once"], "HSE06-D3(BJ)": [12.2, "at once", "at once"]}}}, "fastest_reaction_by_r²SCAN+rVV10_at_400_C": {"equation": "Cl* + SiMe₃(NMe₂) → NMe₂* + SiMe₃Cl", "sort": "a swap of its NMe₂ for the face's Cl", "lengths_at_its_top_Å": {"Si–N, parting": 2.43, "Si–Cl, forming": 2.29, "N–Hf, forming": 2.29}, "barrier_eV": {"r²SCAN+rVV10": 3.0, "rev-vdW-DF2": 2.77, "optB88-vdW": 2.73, "HSE06-D3(BJ)": 3.1, "spread": "0.37 eV (12%)"}, "top_eV": {"r²SCAN+rVV10": 2.49, "rev-vdW-DF2": 2.31, "optB88-vdW": 2.08, "HSE06-D3(BJ)": 2.46, "spread": "0.41 eV (16%)"}, "reaction_energy_with_the_by_product_in_the_gas_eV": {"r²SCAN+rVV10": 0.55, "rev-vdW-DF2": 0.52, "optB88-vdW": 0.48, "HSE06-D3(BJ)": 0.57, "spread": "0.09 eV (16%)"}, "desorption_barrier_of_the_by_product_eV": {"r²SCAN+rVV10": 0.38, "rev-vdW-DF2": 0.35, "optB88-vdW": 0.5, "HSE06-D3(BJ)": 0.5, "spread": "0.15 eV (39%)"}, "vibrations": "calculated", "log10_prefactor_per_second_at_400_C": 9.7}, "log10_rate_of_the_fastest_reaction_per_site_per_second": {"r²SCAN+rVV10": [-27.6, -21.9, -18.3], "rev-vdW-DF2": [-25.8, -20.5, -17.2], "optB88-vdW": [-23.6, -18.8, -15.8], "HSE06-D3(BJ)": [-27.3, -21.7, -18.2], "spread": [4.0, 3.1, 2.5]}}}, "inhibitor_layers": {"Mo(110)": {"form": "a layer of SiC₅H₁₄N from SiMe₃(NMe₂), held by C–Mo and N–Mo bonds (SiMe₃(NMe₂) → SiC₅H₁₄N* + ½ H₂)", "molecules_in_the_cell": 3, "molecules_per_nm2": 2.0, "height_Å": 5.5, "bonds_to_the_face": {"C–Mo": {"for_each_molecule": 2.3, "mean_Å": 2.36}, "N–Mo": {"for_each_molecule": 1.0, "mean_Å": 2.44}}, "share_of_the_face_hidden_from_above": 0.82, "widest_opening_from_above_Å": 1.9, "widest_opening_with_one_missing_Å": 7.2, "energy_of_adding_the_first_eV": {"r²SCAN+rVV10": -1.64, "rev-vdW-DF2": -1.46, "optB88-vdW": -1.42, "spread": "0.22 eV (13%)"}, "loss_by_heat": {"equation": "C₅H₁₄NSi* → CH₂* + C₄H₁₂NSi*", "doubts": ["Only the scission of one of each molecule's Si–C bonds was searched. Its other bonds may part far sooner.", "Some of these results are doubtful; see the notes after them."], "top_eV": {"r²SCAN+rVV10": 0.28, "rev-vdW-DF2": 0.26, "optB88-vdW": 0.36, "spread": "0.10 eV (36%)"}, "vibrations": "calculated and estimated", "log10_rate_of_crossing_its_top_per_molecule_per_second": {"r²SCAN+rVV10": [10.1, 10.6, 11.0], "rev-vdW-DF2": [10.3, 10.8, 11.1], "optB88-vdW": [9.4, 10.1, 10.5], "spread": [0.9, 0.7, 0.6]}, "notes_on_the_results": {"doubts": ["By r²SCAN+rVV10 at 400 °C its product mostly falls back, so its rate of crossing is an upper limit on its decomposing by this path.", "In C₅H₁₄NSi* → CH₂* + C₄H₁₂NSi* nothing was followed to the gas. Its products lie where the path ended, which may be far above their lowest places. So the molecule may decompose nearly as fast as it crosses that top."]}}, "loss_by_H₂": {"equation": "C₅H₁₄NSi* + H₂ → SiMe₃(NMe₂) + H*", "doubts": ["Some of these results are doubtful; see the notes after them."], "reaction_energy_with_the_by_product_in_the_gas_eV": {"r²SCAN+rVV10": 0.46, "rev-vdW-DF2": 0.46, "optB88-vdW": 0.58, "spread": "0.12 eV (26%)"}, "vibrations": "calculated", "notes_on_the_results": {"doubts": ["Its path passes through a minimum at -1.47 eV in r²SCAN+rVV10, and its rate includes the wait there, with another state's vibrations standing in for that minimum's.", "This is of H₂'s binding. The bound molecule has a bond far longer than in the gas (H–H, by 25%), so it's only loosely called whole.", "The layer is crowded, in that its weakest molecule gains 0.4 eV less than a lone one in r²SCAN+rVV10. Any one molecule's loss can relieve that, so a fast loss may only thin the layer."]}}}, "chlorinated HfO₂": {"no_layer": "No layer was built, since by r²SCAN+rVV10 the whole molecule leaves within a second even at 100 °C, and no reaction that was found would leave a lasting product within an hour at 1 kPa and up to 400 °C."}}, "precursor_on_a_layer_with_one_molecule_missing": {"Mo(110)": {"note": "These take the layer as given, though r²SCAN+rVV10 doesn't show it to stay at 250 or 400 or 550 °C.", "cell": "1.54 nm², with 130 atoms in the slab and its layer, 2×2 k-points and a cutoff of 540 eV", "not_searched": ["No further reaction was searched, since in the learned potential the precursor reacts freely with the face itself."], "whole_molecule": {"held_by": "bonding of its Mo to the face's Mo, bonding of its O to the face's Mo and bonding of its Cl to the face's Mo", "shortest_distances_Å": {"its Mo to the face's Mo": 2.47}, "height_of_its_Mo_above_the_undisturbed_layer's_highest_heavy_atom_Å": -2.9, "bader_charge_of_the_bound_molecule_e": -2.63, "binding_energy_eV": {"r²SCAN+rVV10": -5.57, "rev-vdW-DF2": -5.04, "optB88-vdW": -5.07, "spread": "0.53 eV (10%)"}, "vibrations": "estimated", "desorption": {"log10_prefactor_per_second_at_400_C": 18.2, "log10_rate_constant_per_second": {"r²SCAN+rVV10": [-34.4, -22.7, -15.3], "rev-vdW-DF2": [-29.3, -18.7, -12.0], "optB88-vdW": [-29.6, -18.9, -12.2], "spread": [5.1, 4.0, 3.3]}}}, "fastest_reaction_by_r²SCAN+rVV10_at_400_C": {"equation": "MoO₂Cl₂ → MoO₂Cl* + Cl*", "doubts": ["Some of these results are doubtful; see the notes after them."], "sort": "scission of its Mo–Cl bond", "vibrations": "from the clean face and estimated", "notes_on_the_results": {"doubts": ["No barrier was found on the path to its product. By r²SCAN+rVV10 at 400 °C its product mostly falls back, so its rate rests on the assumed further step, and would be higher if that is quicker, as when its parts move apart on the metal or one of them desorbs.", "That nothing hinders its way from the gas is the learned potential's finding alone."]}}, "log10_rate_of_the_fastest_reaction_per_site_per_second": {"r²SCAN+rVV10": [-1.2, -1.0, -0.8], "rev-vdW-DF2": [-1.2, -0.9, -0.8], "optB88-vdW": [-1.1, -0.8, -0.7], "spread": [0.1, 0.2, 0.1]}}}, "comparison": {"about": "These are calculated steps on ideal slabs, and no forecast of whether or where a film grows, even where the methods agree. A rule that we built on such steps called 22 of 50 published cases of selective deposition rightly (44%), where always saying “no selectivity” gets 25. What follows comes from the same states as the rates above. The precursor's uptake is how often an empty site gains it for at least a second. Where the bound molecule stays that long, every collision is assumed to count, less any that a calculated saddle before that state turns back. Otherwise it's the collisions times the chance of its likeliest reaction that leaves its central atom there. It has a range where a product can fall back or carry that atom off, or where the whole molecule, if it ignored its neighbours, would fill most sites but leaves within a second, as the further step that uses that state up takes a second or no time. Where r²SCAN+rVV10 has a by-product leave within that second, its calculated exit is the further step, and gives no range. By our own criterion the inhibitor stays where a lone molecule takes the layer's form within 100 s at 100 Pa, and then can't return to the gas within a second. A form that loses an H to a metal, or an acidic one to a bare metallic nitride's N or a metal's adsorbed O (whose hop to the metal is assumed), stays instead unless it's over 0.2 eV uphill in free energy, with that H adsorbed or gone as H₂ at 0.1 Pa, and always where we lack the H's energy. The layer is then taken to be complete, unless heat removes one of its molecules, or takes one over the top of a scission on a metal (other than a β hydrogen's), within a second, which may only thin it, and the precursor then has no rate. Nor has it where a form that wouldn't last crosses such a top, or loses one of two fragments other than H, sooner than it returns to the gas. Otherwise, where no form stays the surface is taken to be clean, though a few molecules may still break there, and where only another form does, whose layer wasn't calculated, the precursor has no rate. A layer is full by our own cut-off on what a further molecule gains, and a missing molecule's site is as it was before the inhibitor came. Further bonds, cross-links and reactions of a molecule's leftover ligands are left out, and only a few sorts of loss were searched. A form that has given off a by-product is assumed not to return, though on a hydroxylated oxide it might, by taking a neighbouring OH's proton.", "the_inhibitor's_fate": {"Mo(110)": {"note": "These leave out a possible way of decomposing, which wasn't searched.", "r²SCAN+rVV10": ["thins or decomposes", "thins or decomposes", "thins or decomposes"], "rev-vdW-DF2": ["thins or decomposes", "thins or decomposes", "thins or decomposes"], "optB88-vdW": ["thins or decomposes", "thins or decomposes", "thins or decomposes"]}, "chlorinated HfO₂": {"r²SCAN+rVV10": ["reacts too slowly to stay", "reacts too slowly to stay", "reacts too slowly to stay"], "rev-vdW-DF2": ["reacts too slowly to stay", "reacts too slowly to stay", "reacts too slowly to stay"], "optB88-vdW": ["reacts too slowly to stay", "reacts too slowly to stay", "reacts too slowly to stay"], "HSE06-D3(BJ)": ["reacts too slowly to stay", "reacts too slowly to stay", "reacts too slowly to stay"]}}, "log10_of_the_precursor's_uptake_on_Mo(110)_over_that_on_chlorinated HfO₂": {"without the inhibitor": {"r²SCAN+rVV10": ["7.5 to 14.1", "6.9 to 14.8", "6.5 to 15.2"], "rev-vdW-DF2": ["8.8 to 15.2", "8.0 to 15.6", "7.4 to 15.9"], "optB88-vdW": ["7.5 to 13.5", "6.9 to 14.3", "6.5 to 14.8"], "spread": [1.7, 1.3, 1.1]}}, "at_400_C": {"without the inhibitor": "By r²SCAN+rVV10, on Mo(110) the precursor binds by 5.1 eV and stays, and is assumed to be taken up at every collision, which is an upper limit, as any barrier on its way in is left out. On Mo(110) its bound state already has a bond far longer than in the gas, and so is partly reacted. On chlorinated HfO₂ the precursor is taken up by reacting (Cl* + MoO₂Cl₂ → MoO₂Cl₃*, bound by one of its O in the place of that Cl), at under 10^-10 s⁻¹, or at about 10^-3 s⁻¹ if that product, which can fall back, is used up at once. Its calculated uptake is at least tenfold faster on Mo(110) by all 3 methods."}}, "run_times": {"about": "Measured hours of all the calculations that this pair draws on, most of which other records share. A card is a GPU.", "programs": ["dft", "dft", "PET-MAD-S 1.6.0", "simple-dftd3 1.7"], "r²SCAN+rVV10": {"core_hours": 1387.82}, "rev-vdW-DF2": {"core_hours": 118.24}, "optB88-vdW": {"core_hours": 112.22}, "HSE06-D3(BJ)": {"core_hours": 49.7}, "ωB97M-V": {"core_hours": 138.73}, "searches, and other runs": {"core_hours": 340.93, "card_hours": 0.11}}}